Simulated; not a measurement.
{"formula": "Y12Co5Ag", "space_group": "Immm", "property": "Bader charges", "method": {"name": "r²SCAN, with Bader's analysis of the density", "program": "our DFT code", "known_error": "In our tests on over 100 crystals, our DFT code's and VASP's mean charges of an element differed by 0.01 e in the median, and by about 0.3 e at most, in perchlorates, where our DFT code's match a calculation with all the electrons."}, "notes": ["Sites are numbered by element in the order of the structure's list, and are given only where an element's atoms differ by 0.05 e or more.", "A Bader charge is not an oxidation state: in a salt it's usually smaller, and in an alloy it also counts how the atoms share the space.", "Our own script averages the atoms' charges, and gives any maximum of the density on a bond between two like atoms of a non-metal or metalloid to those atoms.", "Electrons between the atoms, as in an electride, count as an atom's unless the density has a maximum there.", "The remaining notes are on the crystal's structure and ground state.", "r²SCAN puts the magnetic metals Cr, Fe and Co too low in energy beside many of their compounds, so one that has been made can seem unstable, most of all where that element is among its competing phases.", "r²SCAN can give a metal moments that are too large, or that the real one lacks, and can choose the wrong order."], "caution": "Some of these results are doubtful; see the notes after them.", "structure": {"cell": {"a": 9.435, "b": 9.54, "c": 9.844}, "sites": [["Y", "8l", 0, 0.1964, 0.2171], ["Y", "8m", 0.2999, 0, 0.3189], ["Y", "8n", 0.2857, 0.1809, 0], ["Co", "2a", 0, 0, 0], ["Co", "4g", 0, 0.3805, 0], ["Co", "4j", 0.5, 0, 0.1096], ["Ag", "2c", 0.5, 0.5, 0]], "relaxed_in": "r²SCAN", "starting_structure": "a guess, made by putting other elements into another crystal's structure, and relaxing or resizing it with learned potentials"}, "values": {"mean_charges_e": {"Y": null, "Co": -2.04, "Ag": -2.23}, "charges_of_unlike_sites_e": {"Co1": -2.48, "Co2": -1.92, "Co3": -1.94}, "mean_basin_volumes_Å3": {"Y": 20.7, "Co": 28.0, "Ag": 41.8}, "electrons_outside_the_atoms_per_formula_unit": null}, "ground_state": {"method": "r²SCAN", "program": "our DFT code", "energy_above_hull_meV_per_atom": 11, "magnetic_order": "antiferromagnetic"}, "notes_on_the_results": {"notes": ["The density has maxima away from the nuclei, whose 1.27 electrons per formula unit belong to no atom.", "Some are so faint that a small change of the density could remove them. Y has +1.14 e with them and about +1.03 without, so its charge is not settled.", "The basins leave out 3% of the cell, where the density is under 0.001 electrons per bohr³ or belongs to no atom."]}, "run_times": {"this_property": ["Our DFT code, r²SCAN single point with Bader charges (36 atoms, 96 k-points, spin-polarised): 3.3 min on 16 vCPUs (AMD EPYC)."]}}